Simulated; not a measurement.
{"formula": "C2H6NiO6", "space_group": "P2_1/c", "property": "relaxed structure and formation energy", "method": {"name": "r²SCAN+U+rVV10 (U = 2.4 eV on Ni)", "program": "dft", "known_error": "On molecular and organic crystals with hydrogen in our tests, none with a Hubbard U, it put 14 formation energies 0.1 eV per atom below their measured enthalpies, and made volumes 5% too small, on average. Its competing phases and elements may have used any of our builds. Put on one zero, their energies agreed within 0.13 meV per atom in nine of ten, but about one magnetic run in fifty ended in another state."}, "notes": ["The hull is built from a list of measured and predicted phases of these elements, in the same method. Most of those were relaxed by a learned potential and then loosely by DFT, which in a few left the potential's cell as it was.", "The energies of the metals with a U, and of O₂, F₂ and Cl₂, each have a shift that is fitted to measured formation enthalpies.", "The formation energy leaves out zero-point energy, which matters with so much hydrogen.", "An organic compound can lie far above the hull and still keep, since its bonds change only over high barriers.", "The groups are judged by their atoms' distances, and leave out bonds to metals.", "A label such as Ni1 counts that element's sites, in the structure's order.", "The formation energy is relative to Ni's fitted energy, H₂ molecules, graphite and O₂'s fitted energy.", "Our list of phases has no other structure of this formula, so none was compared.", "In our tests on oxides of divalent Mn or Ni, the gap in r²SCAN with a U was mostly too narrow, by up to 1.8 eV.", "r²SCAN+U+rVV10 can choose the wrong magnetic order, or give one to a crystal that really has none."], "caution": "Some of these results are doubtful; see the notes after them.", "structure": {"cell": {"a": 8.487, "b": 6.891, "c": 9.249, "beta": 98.14}, "sites": [["Ni", "2a", 0, 0, 0], ["Ni", "2d", 0.5, 0, 0.5], ["H", "4e", 0.032, 0.1596, 0.2698], ["H", "4e", 0.1732, 0.0361, 0.6189], ["H", "4e", 0.2023, 0.1054, 0.2325], ["H", "4e", 0.2607, 0.6108, 0.4444], ["H", "4e", 0.286, 0.1112, 0.982], ["H", "4e", 0.4076, 0.7284, 0.7368], ["C", "4e", 0.174, 0.6082, 0.0683], ["C", "4e", 0.4755, 0.2124, 0.2192], ["O", "4e", 0.063, 0.7227, 0.0868], ["O", "4e", 0.0928, 0.1333, 0.1888], ["O", "4e", 0.2159, 0.0196, 0.922], ["O", "4e", 0.2863, 0.6495, -0.003], ["O", "4e", 0.4075, 0.0996, 0.2972], ["O", "4e", 0.4154, 0.2376, 0.5922]], "relaxed_in": "r²SCAN+U+rVV10 (U = 2.4 eV on Ni)", "before_relaxation": {"source": "a calculated one from the Materials Project", "space_group": "P2_1/c", "cell": {"a": 8.707, "b": 7.112, "c": 9.31, "beta": 97.48}, "sites": [["Ni", "2a", 0, 0, 0], ["Ni", "2d", 0.5, 0, 0.5], ["H", "4e", 0.0297, 0.1463, 0.2796], ["H", "4e", 0.1757, 0.0287, 0.6052], ["H", "4e", 0.1974, 0.0937, 0.238], ["H", "4e", 0.2644, 0.5993, 0.4523], ["H", "4e", 0.2832, 0.1193, 0.9915], ["H", "4e", 0.4292, 0.7085, 0.7243], ["C", "4e", 0.1777, 0.6156, 0.0614], ["C", "4e", 0.4625, 0.2247, 0.2264], ["O", "4e", 0.063, 0.7207, 0.0762], ["O", "4e", 0.0871, 0.1089, 0.1985], ["O", "4e", 0.2173, 0.0272, 0.9312], ["O", "4e", 0.2955, 0.6647, 0.0013], ["O", "4e", 0.3998, 0.1023, 0.2992], ["O", "4e", 0.4067, 0.225, 0.599]]}}, "values": {"formation_energy_eV_per_atom": -1.069, "energy_above_hull_meV_per_atom": 80, "band_gap_eV": 4.7, "gap_is_direct": true, "least_direct_gap_eV": 4.7, "density_g_per_cm3": 2.29, "volume_Å3_per_atom": 8.93, "magnetic_order": "antiferromagnetic", "kind_of_order_is_decided_in_this_method": true, "net_moment_μB_per_formula_unit": 0.0, "covalent_groups_of_non_metals_per_formula_unit": {"H2O": 2, "CHO2": 2}, "dimensions_of_bonding": 3, "is_polar": false, "nearest_neighbours_Å": {"H–O": 0.98, "H–C": 1.1, "C–O": 1.26, "Ni–O": 2.02}, "neighbours": {"Ni1 and Ni2": "6 O at 2.02 to 2.11 Å [NiO₆ octahedron, angles 86 to 94°]", "H1, H4 and H5": "1 O at 0.98 to 0.99 Å, facing 1 O at 1.70 to 1.74 Å (O–H···O 164 to 177°)", "H2 and H6": "1 C at 1.10 Å", "H3": "1 O at 0.98 Å, facing 1 O at 1.76 Å (O–H···O 169°)", "C1 and C2": "1 H at 1.10 Å and 2 O at 1.26 to 1.27 Å (O–C–O 123 to 124°)", "O1, O4, O5 and O6": "1 C at 1.26 to 1.27 Å and 1 Ni at 2.02 to 2.11 Å (C–O–Ni 120 to 132°)", "O2 and O3": "2 H at 0.98 to 0.99 Å (106 to 107° apart) and 1 Ni at 2.03 to 2.07 Å"}, "lowest_mixture_of_other_formulas": [{"formula": "H2O", "space_group": "R-3", "share_of_atoms": 0.6, "formation_energy_eV_per_atom": -1.085, "structure_is_from": "the Materials Project"}, {"formula": "NiCO3", "space_group": "R-3c", "share_of_atoms": 0.333, "formation_energy_eV_per_atom": -1.495, "structure_is_from": "the Materials Project"}, {"formula": "C", "share_of_atoms": 0.067}], "energy_above_that_mixture_meV_per_atom": 80}, "notes_on_the_results": {"notes": ["DFT reaches this structure both by itself and after a learned potential has taken the relaxation's first steps. No distortion of lower symmetry was looked for, except any that an order of spins or orbitals brings, so the crystal may be unstable against one.", "The relaxed crystal is itself among the listed phases, one from the Materials Project, and the Materials Project or the COD lists a sample in its space group.", "In rougher runs, whose k-points may differ, another magnetic order lies only 1.8 meV per Ni above the one that is given, and has a gap in r²SCAN+U+rVV10 that is about 0.3 eV narrower.", "Occupations of the d shells' natural orbitals, out of 1 for each spin, with U = 2.4 eV on Ni: Ni1, majority 1.00 × 5 and minority 1.00 × 3, 0.13, 0.12; Ni2, majority 1.00 × 4, 0.99 and minority 1.00, 0.99 × 2, 0.14, 0.13.", "The band gap is direct, at the zone-boundary point k = (0.5, 0.5, 0). Here k is in the reciprocal axes of the conventional cell."]}, "run_times": {"relaxation_and_ground_state": ["The learned potential PET-OMat, first guess at the structure, which DFT may not use (60 atoms): 14 s on 4 vCPUs (AMD EPYC).", "r²SCAN+U+rVV10 single point, 25 runs: from 9 s (60 atoms, 24 k-points, light settings) to 55 s (60 atoms, 80 k-points, spin-polarised) on 16 vCPUs (AMD EPYC), summing to 9.7 min.", "r²SCAN+U+rVV10 relaxation, 2 runs (60 atoms, spin-polarised, 9 steps): 34 s (12 k-points) and 45 s (16 k-points) on 16 vCPUs (AMD EPYC).", "r²SCAN+U+rVV10 single point with band energies, 3 runs (60 atoms, 80 k-points, spin-polarised): from 68 s (bands at 96 k-points) to 73 s (bands at 30 k-points) on 16 vCPUs (AMD EPYC), summing to 3.5 min.", "Together these used 3.9 vCPU-hours."]}}